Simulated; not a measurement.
{"formula": "NbPd4Cu", "space_group": "C2/m", "property": "relaxed structure and formation energy", "method": {"name": "r²SCAN", "program": "dft", "known_error": "On alloys and other crystals with few anions or none in our tests, it missed measured formation enthalpies by 0.05 eV per atom and volumes by 1.5% on average. Its competing phases and elements may have used any of our builds. Put on one zero, their energies agreed within 0.13 meV per atom in nine of ten, but about one magnetic run in fifty ended in another state."}, "notes": ["A learned potential took the relaxation's first steps, and DFT finished it. No distortion of lower symmetry was looked for, except any that an order of spins or orbitals brings, so the crystal may be unstable against one.", "The hull is built from a list of measured and predicted phases of these elements, in the same method. Most of those were relaxed by a learned potential and then loosely by DFT, which in a few left the potential's cell as it was.", "In our tests the cohesive energies of 22 transition metals missed by 0.4 eV per atom on average, and a compound carries its elements' errors in proportion.", "The states at the Fermi level are averaged over about 0.1 eV.", "A label such as Pd1 counts that element's sites, in the structure's order.", "The formation energy is relative to bcc Nb, fcc Pd (ferromagnetic in r²SCAN, unlike the real metal; the moments lower that metal by about 10 meV per Pd atom) and fcc Cu.", "Our list of phases has no other structure of this formula, so none was compared."], "structure": {"cell": {"a": 9.143, "b": 3.655, "c": 5.608, "beta": 109.1}, "sites": [["Nb", "2a", 0, 0, 0], ["Pd", "4i", 0.3376, 0, 0.1721], ["Pd", "4i", 0.3451, 0, 0.6678], ["Cu", "2c", 0, 0, 0.5]], "relaxed_in": "r²SCAN", "before_relaxation": {"source": "a calculated one from the Alexandria database", "space_group": "C2/m", "cell": {"a": 9.202, "b": 3.725, "c": 5.65, "beta": 109.06}, "sites": [["Nb", "2a", 0, 0, 0], ["Pd", "4i", 0.337, 0, 0.1713], ["Pd", "4i", 0.3448, 0, 0.6678], ["Cu", "2c", 0, 0, 0.5]]}}, "values": {"formation_energy_eV_per_atom": -0.308, "energy_above_hull_meV_per_atom": 32, "cohesive_energy_eV_per_atom": 4.76, "band_gap_eV": 0.0, "states_at_fermi_level_per_eV_per_atom": 0.48, "unenhanced_sommerfeld_coefficient_mJ_per_K2_per_mol_of_atoms": 1.13, "density_g_per_cm3": 10.92, "volume_Å3_per_atom": 14.76, "magnetic_order": "none", "dimensions_of_bonding": 3, "is_polar": false, "nearest_neighbours_Å": {"Nb–Pd": 2.66, "Pd–Cu": 2.67}, "neighbours": {"Nb": "10 Pd (4 at 2.66, 4 at 2.72 and 2 at 2.92 Å) and 2 Cu at 2.80 Å [cuboctahedron]", "Pd1": "2 Cu at 2.67 Å, 3 Nb (2 at 2.72 and 1 at 2.92 Å) and 7 Pd at 2.74 to 2.85 Å [cuboctahedron]", "Pd2": "2 Nb at 2.66 Å, 3 Cu (2 at 2.67 and 1 at 2.98 Å) and 7 Pd at 2.74 to 2.85 Å [cuboctahedron]", "Cu": "10 Pd (8 at 2.67 and 2 at 2.98 Å) and 2 Nb at 2.80 Å [cuboctahedron]"}, "shortest_distances_of_other_pairs_Å": {"Nb–Nb": 3.65, "Cu–Cu": 3.65}, "lowest_mixture_of_other_formulas": [{"formula": "NbPd5Cu2", "space_group": "I4/mmm", "share_of_atoms": 0.667, "formation_energy_eV_per_atom": -0.289, "structure_is_by_analogy": true}, {"formula": "NbPd3", "space_group": "Pmmn", "share_of_atoms": 0.333, "formation_energy_eV_per_atom": -0.442, "structure_is_from": "the Materials Project"}], "energy_above_that_mixture_meV_per_atom": 32}, "notes_on_the_results": {"notes": ["No lower state came from starting with parallel or opposed spins."]}, "run_times": {"relaxation_and_ground_state": ["The learned potential PET-MAD, first guess at the structure, which DFT may not use (6 atoms): 12 s on 4 vCPUs (AMD EPYC).", "r²SCAN single point, 7 runs (6 atoms): from 10 s (108 k-points, spin-polarised) to 26 s (972 k-points) on 4 vCPUs (AMD EPYC), summing to 1.9 min.", "r²SCAN single point, 4 runs (12 atoms, spin-polarised, light settings): from 10 s (196 k-points) to 20 s (200 k-points) on 16 vCPUs (AMD EPYC), summing to 58 s.", "r²SCAN relaxation (6 atoms, 480 k-points, 6 steps): 12 s on 16 vCPUs (AMD EPYC).", "r²SCAN single point with band energies (6 atoms, 525 k-points, bands at 614 k-points): 12 s on 16 vCPUs (AMD EPYC).", "Together these used 30 vCPU-minutes."]}}